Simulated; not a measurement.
{"formula": "MgMn5Ti(PO4)6", "space_group": "P1", "property": "Bader charges", "method": {"name": "r²SCAN+U (U = 1.7 eV on Mn and 1.4 eV on Ti), with Bader's analysis of the density", "program": "our DFT code", "known_error": "In our tests on over 100 crystals, our DFT code's and VASP's mean charges of an element differed by 0.01 e in the median, and by about 0.3 e at most, in perchlorates, where our DFT code's match a calculation with all the electrons."}, "notes": ["Sites are numbered by element in the order of the structure's list, and are given only where an element's atoms differ by 0.05 e or more.", "A Bader charge is not an oxidation state: in a salt it's usually smaller, and in an alloy it also counts how the atoms share the space.", "Our own script averages the atoms' charges, and gives any maximum of the density on a bond between two like atoms of a non-metal or metalloid to those atoms.", "The remaining notes are on the crystal's structure and ground state.", "In our tests on oxides of divalent Mn or Ni, the gap in r²SCAN with a U was mostly too narrow, by up to 1.8 eV.", "r²SCAN+U can choose the wrong magnetic order, or give one to a crystal that really has none."], "caution": "The crystal's structure or ground state is in some doubt; see the notes after the results.", "values": {"mean_charges_e": {"Mg": 1.79, "Mn": 1.72, "Ti": 2.46, "P": 3.89, "O": -1.51}, "charges_of_unlike_sites_e": {"Mn1": 1.62, "Mn2": 1.96, "Mn3": 1.64, "Mn4": 1.6, "Mn5": 1.77, "O1": -1.42, "O2": -1.52, "O3": -1.59, "O4": -1.45, "O5": -1.41, "O6": -1.54, "O7": -1.53, "O8": -1.59, "O9": -1.43, "O10": -1.49, "O11": -1.52, "O12": -1.49, "O13": -1.55, "O14": -1.4, "O15": -1.49, "O16": -1.45, "O17": -1.54, "O18": -1.55, "O19": -1.55, "O20": -1.57, "O21": -1.48, "O22": -1.6, "O23": -1.55, "O24": -1.47}, "mean_basin_volumes_Å3": {"Mg": 4.8, "Mn": 10.3, "Ti": 6.9, "P": 2.8, "O": 15.9}}, "structure": {"cell": {"a": 8.553, "b": 8.668, "c": 8.596, "alpha": 61.07, "beta": 88.7, "gamma": 61.44}, "sites": [["Mg", "1a", -0.0064, 0.0082, 0.0014], ["Mn", "1a", 0.1909, 0.6866, 0.4018], ["Mn", "1a", 0.4802, 0.0634, 0.4294], ["Mn", "1a", 0.6492, 0.7542, 0.861], ["Mn", "1a", 0.7257, 0.5322, 0.2518], ["Mn", "1a", 0.9383, 0.2269, 0.62], ["Ti", "1a", 0.2921, 0.4395, 0.8345], ["P", "1a", 0.0939, 0.5394, 0.1377], ["P", "1a", 0.2072, 0.9226, 0.6279], ["P", "1a", 0.3785, 0.9697, 0.1293], ["P", "1a", 0.6095, 0.2266, 0.6423], ["P", "1a", 0.6648, 0.2653, 0.1205], ["P", "1a", 0.9016, 0.5322, 0.6367], ["O", "1a", 0.0369, 0.1231, 0.4664], ["O", "1a", 0.0715, 0.5515, 0.6318], ["O", "1a", 0.09, 0.7025, 0.1689], ["O", "1a", 0.1425, 0.9433, 0.7923], ["O", "1a", 0.1702, 0.5548, 0.9662], ["O", "1a", 0.2173, 0.3257, 0.3081], ["O", "1a", 0.2362, 0.7331, 0.6318], ["O", "1a", 0.2291, 0.9167, 0.1758], ["O", "1a", 0.286, 0.1997, 0.9664], ["O", "1a", 0.387, 0.9204, 0.6248], ["O", "1a", 0.4172, 0.3875, 0.6374], ["O", "1a", 0.4792, 0.9369, 0.2972], ["O", "1a", 0.517, 0.8356, 0.0636], ["O", "1a", 0.5274, 0.3335, 0.9507], ["O", "1a", 0.5865, 0.0632, 0.635], ["O", "1a", 0.5818, 0.2107, 0.2844], ["O", "1a", 0.6635, 0.3506, 0.4761], ["O", "1a", 0.6658, 0.4611, 0.0686], ["O", "1a", 0.7452, 0.6974, 0.6548], ["O", "1a", 0.7707, 0.1091, 0.8086], ["O", "1a", 0.8612, 0.5268, 0.464], ["O", "1a", 0.8515, 0.0813, 0.1611], ["O", "1a", 0.8955, 0.5961, 0.0817], ["O", "1a", 0.9481, 0.3084, 0.7907]], "relaxed_in": "r²SCAN+U (U = 1.7 eV on Mn and 1.4 eV on Ti)", "starting_structure": "a calculated one from the Materials Project"}, "ground_state": {"method": "r²SCAN+U", "program": "our DFT code", "energy_above_hull_meV_per_atom": 73, "magnetic_order": "ferrimagnetic", "kind_of_order_is_decided_in_this_method": false}, "notes_on_the_results": {"notes": ["The remaining notes are on the crystal's structure and ground state.", "The magnetic order is undecided, since the lowest states are too close to rank with confidence.", "The gap depends on the order: in r²SCAN+U and on the same k-points, another state, with opposed spins and no net moment, has a gap that is 0.10 eV wider."]}, "run_times": {"this_property": ["Our DFT code, r²SCAN+U single point with Bader charges (37 atoms, 144 k-points, spin-polarised): 6.9 min on 16 vCPUs (Intel Xeon)."]}}